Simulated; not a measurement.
{"material": "amorphous SiO₂/largely crystalline HfO₂ with an oxide layer of 75% La and 25% Ac", "family": "dipole layers between amorphous silica and largely crystalline hafnia", "design": {"dopant": "Ac", "codopant": "La", "share": 75}, "added_cations_1e14_per_cm2": {"Ac": 1.81, "La": 5.44}, "method": "Learned potentials made this structure. NEP89 quenched the two films, and PET-MAD relaxed them, and then, with every mass set to 25 u, melted the middle of the stack at 5000 K, held it at 3200 K for 4.5 ps, cooled it to 1400 K in 9 ps and then to 100 K, and relaxed it. r²SCAN at 500 eV (PAW, Γ point, dipole correction) then relaxed it for up to 12 steps, towards 0.12 eV/Å. Atoms tagged 0 stayed where the potentials put them, and those tagged 2 moved as one body. The undoped stacks' and crystalline oxides' values were calculated beforehand in the DFT code, with the same PAW files. A threshold shift is the vacuum step of a blank, which is the same stack with a layer of HfO₂, less this stack's.", "check_against_measurements": "This method missed its check: for six elements, differences between mean shifts were 0.32 V off, where 0.25 was allowed and predicting no change gives 0.44. That supports a large change's direction, and not its size. The other quantities are unchecked. No measured shift was compared for Ac.", "limits": "There is no silicon channel, gate metal or fixed charge, and the layer was put at the interface by hand. The potentials have no explicit long-range electrostatics. PET-MAD's energies favour large dipoles more than r²SCAN's do, so it probably exaggerates differences between layers. The slab's free faces can set its gap. The melt's height is fixed by an assumed volume for each oxide, which the added thickness mostly repeats.", "note": "This is one small glass. Its step scatters from glass to glass by 0.6 to 1.2 V, depending on the layer, so only the mean of many is a prediction. A state's shares are as the DFT code divides it among the atoms, and another division would give other shares.", "zero_of_the_shifts": "The blank only adds HfO₂ to HfO₂, which should shift nothing, yet its vacuum step lies 0.26 ± 0.05 V from that of the stack with no layer, for an unknown cause. So the zero of these shifts is unsure by about that much, and those from the blank were mostly more negative than the measured ones.", "threshold_shift_of_all_cells_V": {"mean": -0.598, "standard_error": 0.068, "cells": 128, "mean_from_the_stack_with_no_layer": -0.333}, "r2SCAN": {"vacuum_step_hafnia_less_silica_eV": -2.581, "slab_gap_eV": 3.565, "highest_filled_state_shares": {"O": 0.95, "Si": 0.02, "Hf": 0.0, "La": 0.02, "Ac": 0.0}, "lowest_empty_state_shares": {"O": 0.4, "Si": 0.0, "Hf": 0.6, "La": 0.0, "Ac": 0.0}, "threshold_shift_V": 0.921, "largest_force_left_eV_per_angstrom": 0.112, "dopants": {"Ac": {"effective_coordination_number": 5.88, "oxygen_bond_angstrom": 2.587, "share_of_its_oxygens_on_Si": 0.54, "share_of_its_oxygens_on_Hf": 0.46}, "La": {"effective_coordination_number": 5.16, "oxygen_bond_angstrom": 2.406, "share_of_its_oxygens_on_Si": 0.53, "share_of_its_oxygens_on_Hf": 0.47}}, "Si_O_Si_bridges": 42, "oxygens_on_one_Si": 13, "O_O_bonds": 0}, "structure_from_the_learned_potentials": {"cell_angstrom": [10.5, 10.5, 30.0], "elements": "O O O O O O Si O O O O Si O Si O O O O O O Si Si O O O Si O O Si Si O O Si O O O Si Si O O O Si O Si O Si O O O O O Si Si Si O O Si Si O Si O Si O Si O O O Si O O O Si O Hf Hf O O Hf O Hf Hf O O Hf O O Hf O O O O O Hf Hf Hf O O O O O O Hf O Hf O O O Hf O Hf O Hf Hf Hf O O Hf O O O O O O Hf O O O O O O O O Hf O O O Hf Hf O O Hf Hf O O O La Ac O O O O O La O O La O La La O O O Ac La", "tags": "01110010100100101010101110010100001011001011010001100111001001001101110112221122112222222111111122212222122211122111112121111222112112212122211111111111111111111111", "positions_angstrom": [[5.513, 0.102, 5.764], [9.534, 0.581, 10.003], [7.72, 6.504, 12.247], [6.645, 6.674, 9.936], [1.048, 9.253, 6.528], [4.401, 6.578, 8.653], [4.354, 3.459, 9.89], [0.268, 1.223, 5.723], [4.614, 0.212, 12.211], [9.171, 1.807, 7.71], [7.974, 6.078, 5.595], [8.483, 9.853, 14.055], [6.774, 4.021, 6.574], [9.333, 6.546, 8.337], [8.992, 10.299, 12.474], [2.059, 8.61, 8.842], [8.194, 8.692, 10.667], [5.366, 3.629, 8.655], [9.268, 6.479, 9.946], [2.837, 3.448, 9.215], [5.36, 7.549, 9.552], [8.251, 4.642, 6.374], [2.142, 2.034, 11.357], [5.0, 5.262, 13.726], [2.006, 10.294, 15.892], [6.03, 10.327, 8.779], [4.247, 4.987, 6.611], [6.553, 0.279, 10.191], [10.263, 1.562, 8.862], [1.73, 8.446, 10.435], [8.074, 7.434, 7.782], [4.642, 2.486, 6.356], [9.298, 1.867, 6.089], [9.106, 3.44, 5.652], [0.246, 8.938, 10.832], [2.879, 0.58, 6.264], [4.072, 9.156, 12.053], [1.446, 5.911, 12.106], [4.71, 0.629, 8.238], [7.489, 8.835, 5.668], [1.495, 2.337, 15.235], [4.408, 0.924, 6.648], [0.09, 6.61, 12.636], [2.553, 1.087, 15.044], [7.22, 0.104, 7.725], [3.524, 1.587, 12.161], [5.75, 8.758, 8.541], [9.016, 5.047, 7.763], [2.831, 7.26, 6.707], [6.709, 3.602, 12.473], [2.618, 9.421, 11.374], [1.318, 0.357, 6.644], [1.547, 7.996, 7.434], [1.657, 3.233, 10.37], [1.303, 4.498, 11.316], [2.048, 6.951, 10.98], [7.268, 7.373, 6.349], [4.265, 6.544, 7.031], [4.02, 8.451, 13.5], [5.257, 3.793, 7.042], [1.049, 0.831, 8.181], [5.214, 4.197, 12.532], [5.643, 7.14, 6.388], [7.098, 10.354, 6.113], [4.566, 2.105, 10.776], [4.85, 8.229, 10.956], [0.276, 7.023, 7.717], [9.372, 9.76, 10.951], [4.195, 2.888, 13.062], [0.27, 2.874, 9.626], [8.124, 0.929, 5.451], [7.97, 7.068, 10.782], [10.375, 7.354, 18.433], [0.438, 1.977, 24.118], [0.439, 7.232, 24.116], [5.691, 3.13, 24.54], [5.739, 10.003, 20.829], [0.46, 5.906, 17.013], [9.193, 8.382, 24.541], [9.19, 9.817, 23.012], [4.115, 0.781, 20.344], [9.199, 9.964, 20.886], [2.184, 8.38, 24.542], [7.438, 7.234, 24.121], [7.438, 0.728, 22.532], [3.938, 0.728, 22.53], [2.189, 4.566, 23.019], [5.689, 8.381, 24.549], [9.189, 5.94, 24.49], [3.632, 2.578, 19.59], [5.663, 3.294, 17.257], [2.25, 10.445, 20.678], [5.818, 8.918, 18.656], [9.066, 8.676, 19.256], [7.551, 0.866, 20.442], [4.384, 7.728, 19.314], [7.442, 3.454, 22.725], [3.939, 5.979, 22.534], [0.442, 5.971, 22.537], [9.603, 4.373, 16.493], [0.44, 3.445, 22.727], [3.938, 7.23, 24.121], [5.686, 0.69, 24.486], [2.188, 9.815, 23.011], [7.133, 5.524, 15.576], [0.439, 8.695, 22.718], [2.192, 5.938, 24.491], [5.69, 4.57, 23.015], [9.757, 10.133, 15.014], [2.079, 3.8, 18.902], [2.25, 5.702, 13.514], [5.688, 9.818, 23.017], [9.193, 4.568, 23.018], [5.378, 3.725, 19.162], [5.995, 2.069, 20.164], [9.179, 4.827, 20.946], [0.332, 6.154, 20.438], [1.977, 7.351, 20.256], [2.187, 3.127, 24.548], [5.794, 8.888, 16.694], [3.939, 3.453, 22.73], [7.285, 4.667, 18.826], [9.196, 7.342, 20.753], [3.68, 6.267, 20.455], [2.013, 7.317, 16.596], [9.188, 0.687, 24.485], [3.94, 8.702, 22.732], [0.438, 0.721, 22.533], [7.95, 2.185, 16.504], [9.143, 1.94, 20.138], [7.438, 5.98, 22.537], [1.08, 2.054, 18.84], [7.613, 5.925, 20.428], [9.189, 3.129, 24.544], [5.687, 5.939, 24.489], [5.661, 5.12, 20.829], [7.439, 1.984, 24.114], [7.631, 4.146, 16.888], [7.438, 8.702, 22.73], [2.188, 0.685, 24.483], [3.938, 1.98, 24.115], [0.316, 0.838, 20.267], [4.33, 10.401, 18.554], [7.296, 7.537, 19.123], [0.069, 10.067, 18.68], [2.242, 8.851, 18.274], [1.332, 8.249, 14.44], [3.969, 1.681, 15.591], [4.591, 4.61, 11.057], [1.993, 4.476, 16.99], [3.833, 5.04, 18.884], [0.393, 4.91, 18.904], [5.915, 7.406, 14.619], [7.565, 10.175, 18.746], [7.958, 8.331, 14.165], [6.788, 1.355, 12.019], [10.229, 6.785, 15.382], [8.929, 5.612, 13.893], [5.982, 0.918, 16.319], [2.647, 0.827, 13.448], [7.193, 0.356, 14.271], [2.124, 4.79, 20.855], [10.244, 1.484, 16.623], [3.224, 4.152, 15.018]]}, "structure_after_r2SCAN": {"cell_angstrom": [10.5, 10.5, 30.0], "elements": "O O O O O O Si O O O O Si O Si O O O O O O Si Si O O O Si O O Si Si O O Si O O O Si Si O O O Si O Si O Si O O O O O Si Si Si O O Si Si O Si O Si O Si O O O Si O O O Si O Hf Hf O O Hf O Hf Hf O O Hf O O Hf O O O O O Hf Hf Hf O O O O O O Hf O Hf O O O Hf O Hf O Hf Hf Hf O O Hf O O O O O O Hf O O O O O O O O Hf O O O Hf Hf O O Hf Hf O O O La Ac O O O O O La O O La O La La O O O Ac La", "tags": "01110010100100101010101110010100001011001011010001100111001001001101110112221122112222222111111122212222122211122111112121111222112112212122211111111111111111111111", "positions_angstrom": [[5.513, 0.102, 5.764], [9.508, 0.585, 9.953], [7.701, 6.631, 12.279], [6.64, 6.678, 9.952], [1.048, 9.253, 6.528], [4.401, 6.578, 8.653], [4.345, 3.5, 9.867], [0.268, 1.223, 5.723], [4.687, 0.271, 12.136], [9.171, 1.807, 7.71], [7.974, 6.078, 5.595], [8.605, 10.039, 13.966], [6.774, 4.021, 6.574], [9.333, 6.546, 8.337], [9.11, 10.4, 12.39], [2.059, 8.61, 8.842], [8.212, 8.715, 10.65], [5.366, 3.629, 8.655], [9.251, 6.477, 9.949], [2.837, 3.448, 9.215], [5.361, 7.551, 9.543], [8.251, 4.642, 6.374], [2.195, 2.128, 11.405], [5.107, 5.387, 13.578], [2.099, 10.571, 15.887], [6.03, 10.327, 8.779], [4.247, 4.987, 6.611], [6.56, 0.242, 10.191], [10.263, 1.562, 8.862], [1.763, 8.474, 10.418], [8.074, 7.434, 7.782], [4.642, 2.486, 6.356], [9.298, 1.867, 6.089], [9.106, 3.44, 5.652], [0.268, 8.947, 10.771], [2.879, 0.58, 6.264], [4.104, 9.245, 11.985], [1.535, 5.978, 12.027], [4.71, 0.629, 8.238], [7.489, 8.835, 5.668], [1.636, 2.567, 15.061], [4.408, 0.924, 6.648], [0.227, 6.799, 12.51], [2.672, 1.307, 14.98], [7.22, 0.104, 7.725], [3.626, 1.665, 12.123], [5.75, 8.758, 8.541], [9.016, 5.047, 7.763], [2.831, 7.26, 6.707], [6.793, 3.72, 12.286], [2.615, 9.486, 11.365], [1.318, 0.357, 6.644], [1.547, 7.996, 7.434], [1.663, 3.265, 10.372], [1.279, 4.582, 11.234], [2.185, 6.992, 10.912], [7.268, 7.373, 6.349], [4.265, 6.544, 7.031], [4.041, 8.548, 13.436], [5.257, 3.793, 7.042], [1.049, 0.831, 8.181], [5.3, 4.288, 12.419], [5.643, 7.14, 6.388], [7.098, 10.354, 6.113], [4.606, 2.149, 10.731], [4.859, 8.259, 10.937], [0.276, 7.023, 7.717], [9.399, 9.771, 10.896], [4.339, 2.962, 13.007], [0.269, 2.854, 9.663], [8.124, 0.929, 5.451], [7.967, 7.102, 10.777], [10.535, 7.722, 18.223], [0.6, 2.432, 23.854], [0.601, 7.687, 23.853], [5.854, 3.585, 24.276], [5.908, 10.418, 20.602], [0.637, 6.27, 16.806], [9.355, 8.837, 24.277], [9.352, 10.272, 22.749], [4.286, 1.174, 20.072], [9.336, 10.365, 20.639], [2.346, 8.835, 24.279], [7.6, 7.688, 23.858], [7.6, 1.183, 22.268], [4.1, 1.183, 22.266], [2.351, 5.021, 22.756], [5.851, 8.836, 24.285], [9.351, 6.394, 24.226], [3.792, 2.982, 19.39], [5.779, 3.659, 17.031], [2.419, 10.842, 20.456], [5.985, 9.261, 18.373], [9.22, 9.059, 19.001], [7.707, 1.257, 20.157], [4.554, 8.108, 19.065], [7.604, 3.909, 22.461], [4.101, 6.434, 22.271], [0.604, 6.426, 22.273], [9.726, 4.735, 16.271], [0.602, 3.9, 22.464], [4.1, 7.685, 23.857], [5.848, 1.145, 24.223], [2.35, 10.27, 22.748], [7.255, 5.789, 15.37], [0.601, 9.15, 22.454], [2.354, 6.392, 24.227], [5.852, 5.025, 22.752], [9.859, 10.41, 14.913], [2.221, 4.175, 18.699], [2.306, 5.713, 13.426], [5.85, 10.273, 22.754], [9.355, 5.023, 22.755], [5.517, 4.122, 18.914], [6.158, 2.463, 19.898], [9.334, 5.245, 20.695], [0.489, 6.585, 20.171], [2.146, 7.747, 20.014], [2.349, 3.582, 24.284], [5.923, 9.192, 16.451], [4.101, 3.908, 22.467], [7.431, 5.039, 18.599], [9.347, 7.76, 20.516], [3.839, 6.665, 20.184], [2.194, 7.615, 16.431], [9.35, 1.142, 24.221], [4.102, 9.156, 22.468], [0.6, 1.176, 22.27], [8.067, 2.52, 16.235], [9.298, 2.306, 19.809], [7.6, 6.435, 22.273], [1.267, 2.422, 18.652], [7.765, 6.319, 20.158], [9.351, 3.584, 24.281], [5.849, 6.394, 24.226], [5.814, 5.533, 20.585], [7.601, 2.439, 23.85], [7.771, 4.455, 16.681], [7.6, 9.157, 22.467], [2.35, 1.14, 24.22], [4.1, 2.435, 23.852], [0.481, 1.209, 20.021], [4.531, 10.79, 18.302], [7.47, 7.905, 18.853], [0.228, 10.438, 18.458], [2.419, 9.234, 17.985], [1.475, 8.617, 14.216], [4.071, 1.914, 15.53], [4.571, 4.678, 10.994], [2.104, 4.777, 16.802], [3.977, 5.434, 18.623], [0.538, 5.28, 18.699], [6.078, 7.557, 14.329], [7.709, 10.556, 18.467], [8.136, 8.514, 14.097], [6.907, 1.485, 11.884], [10.386, 7.148, 15.224], [9.168, 5.832, 13.831], [6.136, 1.202, 16.107], [2.784, 0.876, 13.43], [7.296, 0.525, 14.118], [2.281, 5.2, 20.622], [10.363, 1.797, 16.48], [3.416, 4.337, 14.936]]}, "run_times": ["melt and quench of 2 cells with the learned potential PET-MAD, 64 runs (164 atoms): 1,995 to 6,386 s each on 4 vCPUs (AMD EPYC, Intel Xeon).", "r²SCAN relaxation, 128 runs (164 atoms): 280 to 3,078 s each on 16 vCPUs (AMD EPYC, Intel Xeon).", "HSE06 single point, 4 runs (164 atoms): 790 to 1,304 s each on 16 vCPUs (AMD EPYC, Intel Xeon)."]}